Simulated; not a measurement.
{"formula": "Ni2RuIr2", "space_group": "Immm", "property": "magnetocrystalline anisotropy and orbital moments", "method": {"name": "r²SCAN with spin–orbit coupling, in the projected form, by second variation, summed by tetrahedra", "program": "dft", "known_error": "On 20 ferromagnetic metals in our tests, given their measured structures and orders, it had the measured easy direction for 16 and the anisotropy constant within a factor of two for 10, but another order can reverse its sign. r²SCAN has no unique form for spins that can tilt. On 60 random magnets with small cells, in the DFT code but with smearing, older PAW data and coarser k-meshes, the spin–orbit part in its multicollinear form, which we trust less, differed from the projected form's by a median of 21%, and had the other sign for 6. In the projected form, second variation came within 10% of self-consistent runs for 56 of the 58 of those that had both."}, "notes": ["The anisotropy field is 2K/M, the magnetic hardness is √(K/μ₀M²), and the bound on the energy product is for a coercivity as large as that field.", "With so heavy an element, second variation can be a third off a self-consistent result.", "The anisotropy is for 0 K, and includes the dipolar energy. We haven't tested the orbital moments against measurements.", "The remaining notes are on the crystal's structure and ground state.", "r²SCAN can give a metal moments that are too large, or that the real one lacks, and can choose the wrong order."], "values": {"anisotropy_constant_MJ_per_m3": 2.53, "anisotropy_energy_meV_per_magnetic_atom": 0.5, "easy_axis": "a", "hard_axis": "c", "direction_is_clear_of_the_k_point_error": true, "anisotropy_field_T": 29, "magnetic_hardness_parameter": 8.01, "bound_on_the_energy_product_kJ_per_m3": 10, "spin_magnetisation_T": 0.22, "orbital_moments_μB": {"spins along a": {"Ni": 0.019, "Ru": -0.018, "Ir": 0.027}, "spins along b": {"Ni": 0.028, "Ru": -0.001, "Ir": 0.044}}}, "structure": {"cell": {"a": 2.664, "b": 3.703, "c": 12.927}, "sites": [["Ni", "4i", 0, 0, 0.2028], ["Ru", "2a", 0, 0, 0], ["Ir", "4i", 0, 0, 0.3955]], "relaxed_in": "r²SCAN", "starting_structure": "a calculated one from the Alexandria database"}, "ground_state": {"method": "r²SCAN", "program": "dft", "energy_above_hull_meV_per_atom": 59, "magnetic_order": "ferromagnetic"}, "notes_on_the_results": {"notes": ["Spin–orbit coupling is added to the collinear state by second variation. In r²SCAN the spin moments within atomic spheres are Ni 0.53, Ru −0.08, Ir 0.16 μB.", "The easiest direction is a. Spins along b cost 0.50 meV per magnetic atom more, and along c, the hardest, 0.78. The barrier between the first two is K = 2.53 MJ/m³, to within about 0.39 from the k-points and how they are summed.", "In meV per magnetic atom, the energy along b less that along a is made of +0.43 from spin–orbit coupling in second variation with smearing, +0.07 from removing the smearing and +0.00 from the dipolar fields between the atoms (without a sample's shape). Half the change in each element's spin–orbit energy is Ni −0.13, Ru −0.10, Ir +0.76. That splits what two elements cause together equally between them, and would add up to the first part if second order were exact.", "Orbital moments are means over a site's atoms, projected on orthogonalised (Löwdin) atomic orbitals, in second variation, and positive where parallel to the atom's spin.", "The dipolar part is summed over the spin density of the run without spin–orbit coupling. It leaves out each atom's field on itself, taking an atom to be all the points that lie nearest to it.", "In its projected form, r²SCAN sees the spin density only along the direction that is being tested, so a tilt of the spins away from that direction has no exchange field.", "The finest k-mesh has 18,225 points. The directions' energies are summed on it by tetrahedra, which have no smearing but converge more slowly with the k-mesh. The density, the spin and orbital moments and the elements' shares have a Gaussian smearing of 0.1 eV. The PAW data and the cutoff, of 627 eV, are the defaults of the DFT code."]}, "run_times": {"this_property": ["r²SCAN single point (5 atoms, 675 k-points, spin-polarised): 51 s on 4 vCPUs (Intel Xeon).", "NumPy and SciPy, dipolar sum over the spin density: 5 s on 4 vCPUs (Intel Xeon).", "r²SCAN single point with force-theorem magnetic anisotropy, continued from the converged state, 2 runs (5 atoms, 675 k-points, spin-polarised): 5.8 min (5,400-point k-mesh for the non-self-consistent bands) and 13 min (18,225-point k-mesh for the non-self-consistent bands) on 4 vCPUs (Intel Xeon).", "Together these used 80 vCPU-minutes."]}}